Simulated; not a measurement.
{"formula": "Y4SnN3", "space_group": "P6_3/mmc", "property": "relaxed structure and formation energy", "method": {"name": "r²SCAN", "program": "dft", "known_error": "On compounds other than oxides and halides in our tests, it missed measured formation enthalpies by 0.06 eV per atom and volumes by 1.6% on average. Its competing phases and elements may have used any of our builds. Put on one zero, their energies agreed within 0.13 meV per atom in nine of ten, but about one magnetic run in fifty ended in another state."}, "notes": ["A learned potential took the relaxation's first steps, and DFT finished it. No distortion of lower symmetry was looked for, except any that an order of spins or orbitals brings, so the crystal may be unstable against one.", "The values with spin–orbit coupling rest on a further run, with no atom moved. All the others leave it out.", "The hull is built from a list of measured and predicted phases of these elements, in the same method. Most of those were relaxed by a learned potential and then loosely by DFT, which in a few left the potential's cell as it was.", "In our tests the cohesive energies of 22 transition metals missed by 0.4 eV per atom on average, and a compound carries its elements' errors in proportion.", "The states at the Fermi level are averaged over about 0.1 eV.", "A label such as Y1 counts that element's sites, in the structure's order.", "The formation energy is relative to hcp Y (ferromagnetic in r²SCAN, unlike the real metal; the moments lower that metal by about 40 meV per Y atom), grey Sn and N₂ molecules.", "Our list of phases has no other structure of this formula, so none was compared."], "values": {"formation_energy_eV_per_atom": -1.647, "energy_above_hull_meV_per_atom": 35, "cohesive_energy_eV_per_atom": 5.91, "band_gap_eV": 0.0, "states_at_fermi_level_per_eV_per_atom": 0.16, "unenhanced_sommerfeld_coefficient_mJ_per_K2_per_mol_of_atoms": 0.38, "density_g_per_cm3": 6.08, "volume_Å3_per_atom": 17.64, "magnetic_order": "none", "formation_energy_with_spin_orbit_eV_per_atom": -1.648, "band_gap_with_spin_orbit_eV": 0.0, "states_at_fermi_level_with_spin_orbit_per_eV_per_atom": 0.16, "dimensions_of_bonding": 3, "is_polar": false, "nearest_neighbours_Å": {"Y–N": 2.36, "Y–Sn": 3.24}, "neighbours": {"Y1": "3 N at 2.36 Å, 3 Sn at 3.24 Å and 9 Y (3 at 3.41 and 6 at 3.51 Å)", "Y2": "6 N (3 at 2.44 and 3 at 2.53 Å) and 12 Y (3 at 3.40, 3 at 3.41 and 6 at 3.51 Å) [YN₆ octahedron]", "Sn": "6 Y at 3.24 Å and 6 Sn at 3.51 Å [anticuboctahedron]", "N1": "6 Y at 2.44 Å", "N2": "6 Y (3 at 2.36 and 3 at 2.53 Å)"}, "lowest_mixture_of_other_formulas": [{"formula": "YN", "space_group": "Fm-3m", "share_of_atoms": 0.75, "formation_energy_eV_per_atom": -1.959, "structure_is_from": "the Materials Project"}, {"formula": "YSn", "space_group": "Cmcm", "share_of_atoms": 0.25, "formation_energy_eV_per_atom": -0.853, "structure_is_by_analogy": true}], "energy_above_that_mixture_meV_per_atom": 35}, "structure": {"cell": {"a": 3.506, "c": 26.522}, "sites": [["Y", "4e", 0, 0, 0.1547], ["Y", "4f", "1/3", "2/3", 0.0514], ["Sn", "2c", "1/3", "2/3", 0.25], ["N", "2a", 0, 0, 0], ["N", "4f", "1/3", "2/3", 0.6086]], "relaxed_in": "r²SCAN", "before_relaxation": {"source": "a calculated one from the Open Quantum Materials Database", "space_group": "P6_3/mmc", "cell": {"a": 3.502, "c": 26.63}, "sites": [["Y", "4e", 0, 0, 0.1546], ["Y", "4f", "1/3", "2/3", 0.0514], ["Sn", "2c", "1/3", "2/3", 0.25], ["N", "2a", 0, 0, 0], ["N", "4f", "1/3", "2/3", 0.6088]]}}, "notes_on_the_results": {"notes": ["Through its 3 N, Y1 shares edges with 3 Y, and corners with 9 Y (Y–N–Y 96 to 174°). Through its 6 N, Y2 shares edges with 12 Y, and corners with 6 Y (Y–N–Y 174 to 180°). That count leaves out Sn.", "The relaxed crystal is itself among the listed phases, one from OQMD.", "No lower state came from starting with parallel spins."]}, "run_times": {"relaxation_and_ground_state": ["The learned potential PET-MAD, first guess at the structure, which DFT may not use (16 atoms): 10 s on 4 vCPUs (AMD EPYC).", "r²SCAN single point, 5 runs (16 atoms): from 12 s (49 k-points, spin-polarised) to 28 s (392 k-points) on 4 vCPUs (AMD EPYC), summing to 1.8 min.", "r²SCAN relaxation (16 atoms, 242 k-points, 4 steps): 10 s on 16 vCPUs (AMD EPYC).", "r²SCAN single point with band energies (16 atoms, 242 k-points, bands at 104 k-points): 12 s on 16 vCPUs (AMD EPYC).", "r²SCAN single point with density of states (16 atoms, 128 k-points, 1,024-point k-mesh for the density of states): 12 s on 16 vCPUs (AMD EPYC).", "r²SCAN+SOC single point with density of states (16 atoms, 128 k-points, 1,024-point k-mesh for the density of states): 31 s on 16 vCPUs (AMD EPYC).", "Together these used 25 vCPU-minutes."]}}